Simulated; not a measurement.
{"material": "YAgPb", "space_group": "P-62m (189)", "method": "Plane-wave PAW DFT in our DFT code, on a perfect, fully ordered crystal, which may really be disordered, or stable only at another pressure or temperature. The main method, r²SCAN, relaxed it at 0 K within its space group, and searched its primitive cell for a lower electronic or magnetic state. Its Fermi surface is in r²SCAN, PBEsol, LAK (the meta-GGA of Lebeda, Aschebrock and Kümmel), HSE06 and r²SCAN with spin–orbit coupling, all from that structure and any moments, with no further search. Spin–orbit coupling is left out unless it's named. The interpolated bands were cut into sheets at a row of energies, for a thermal mean at 295 K, and Chambers's formula was summed over the electrons' semiclassical orbits on them, without magnetic breakdown. Except in any section on phonons, the scattering isn't calculated. Every state is assumed to have either the same mean free path λ or the same relaxation time, whose size then cancels from the weak-field Hall coefficient.", "definitions": "The Hall tensor R is that of E = (R B) × J, and is negative for electrons. Its mean is a third of its trace. The Hall density is 1/|eR|, from that mean, and counts the carriers only for a single round pocket. ρλ is the resistivity times an equal path, and its mean is that of the mean conductivity. The Hall mobility is the size of the mean R over the mean resistivity, so in an anisotropic metal it mixes directions. It's left out where the anisotropy is extreme, or puts it above the mobility for every choice of axes. The ballistic conductance is per area of the named plane. x lies along a, y in the plane of a and b, and z at right angles to both.", "tests": "Our tests, as shares of a Hall tensor's largest component (or of 0.5e-10 m³/C, if that is more), for assumed scattering: in the main method, finer meshes and sheets moved about 4,000 metals' tensors at 0 K by a median 0.3%, about one in 100 by over 10%, and the worst by 56%. Our own sum over the triangles stands in for the orbits where the usual sheets failed, where ρλ differs over tenfold between directions, or where the tensors at 0 and 295 K lie very far apart. In PBEsol, VASP with BoltzTraP2 repeated 131 cells of up to 8 atoms within a median 2.5% for equal paths and 5% for equal times, though a tenth were over about 20% off, and the worst 73%. The finer settings moved the mean transverse magnetoresistance at 100 T nm by a median 0.3% of itself and up to 20%, where it's over 0.001%. HSE06's k-mesh is twice as coarse as the others', and neither it nor the phonons' meshes were tested.", "lab_check": "Our Hall coefficients missed their lab check, which was fixed beforehand for equal paths. In 15 nonmagnetic compounds at room temperature, two of them silicides and none an aluminide, the main method's differed from the measured ones by a median 59%, with one sign wrong, and 5 of 14 elements' signs were wrong too. For equal times the compounds' differed by 57%, with no sign wrong. With the phonons' own scattering they differed by 39%, with no sign wrong, in the 14 that gave a value. Most of the measurements are of films or were read off figures, and three doubtful ones were left out. Other studies of three of our worst misses, which we looked for only afterwards, differ from those used by up to tenfold and lie nearer to ours, so these figures may overstate our errors up to twofold.", "doubts": ["Some of these results are doubtful; see the notes after them."], "with_the_phonons'_scattering": "Its phonons weren't calculated, so its stability is unchecked too.", "Hall_coefficient_at_295_K_for_assumed_scattering_1e-10_m3_C": {"r²SCAN": {"equal_mean_free_paths": {"field along a": -55.9, "field along c": 116.0, "mean": 1.49}, "equal_relaxation_times": {"field along a": -52.7, "field along c": 198.0, "mean": 30.8}}, "PBEsol": {"equal_mean_free_paths": {"field along a": -30.4, "field along c": 84.3, "mean": 7.83}, "equal_relaxation_times": {"field along a": -22.7, "field along c": 182.0, "mean": 45.4}}, "LAK": {"equal_mean_free_paths": {"field along a": -53.1, "field along c": 114.0, "mean": 2.63}, "equal_relaxation_times": {"field along a": -50.8, "field along c": 196.0, "mean": 31.5}}, "HSE06": {"equal_mean_free_paths": {"field along a": -66.0, "field along c": 136.0, "mean": 1.26}, "equal_relaxation_times": {"field along a": -64.7, "field along c": 229.0, "mean": 33.1}}, "r²SCAN with spin–orbit coupling": {"equal_mean_free_paths": {"field along a": -61.7, "field along c": 71.2, "mean": -17.4}, "equal_relaxation_times": {"field along a": -20.9, "field along c": 108.0, "mean": 22.2}}}, "its_mean_for_equal_paths": {"sign": "The methods disagree on its sign.", "range_across_methods_1e-10_m3_C": 25.2, "as_percent_of_their_mean_size": 410.0, "equal_times_give_the_opposite_sign_in": ["r²SCAN with spin–orbit coupling"]}, "by_band_in_r²SCAN_for_equal_paths": {"about": "The bands near the Fermi level, upwards in energy, but for those with next to no part. Two that a screw axis sticks together on a face of the zone count as one.", "bands": [{"percent_of_the_conductivity": 0.6, "part_of_the_mean_Hall_coefficient_1e-10_m3_C": 6.57}, {"percent_of_the_conductivity": 13.9, "part_of_the_mean_Hall_coefficient_1e-10_m3_C": 29.9}, {"percent_of_the_conductivity": 27.7, "part_of_the_mean_Hall_coefficient_1e-10_m3_C": 36.4}, {"percent_of_the_conductivity": 57.8, "part_of_the_mean_Hall_coefficient_1e-10_m3_C": -71.3}, {"percent_of_the_conductivity": 0.0, "part_of_the_mean_Hall_coefficient_1e-10_m3_C": -0.018}]}, "magnetoresistance": {"about": "The rise of the resistivity in a field, in % and to no finer than 0.001, for equal paths. It depends only on the field times the path. A mean is over fields and currents along x, y and z. These values have no lab check.", "transverse_mean": {"r²SCAN": {"100 T nm": 3.9, "1000 T nm": 120.0}, "PBEsol": {"100 T nm": 2.7, "1000 T nm": 92.0}, "LAK": {"100 T nm": 4.0, "1000 T nm": 120.0}, "HSE06": {"100 T nm": 4.4, "1000 T nm": 130.0}, "r²SCAN with spin–orbit coupling": {"100 T nm": 3.7, "1000 T nm": 110.0}}, "longitudinal_mean": {"r²SCAN": {"100 T nm": 1.1, "1000 T nm": 18.0}, "PBEsol": {"100 T nm": 0.8, "1000 T nm": 16.0}, "LAK": {"100 T nm": 1.2, "1000 T nm": 18.0}, "HSE06": {"100 T nm": 1.2, "1000 T nm": 19.0}, "r²SCAN with spin–orbit coupling": {"100 T nm": 1.1, "1000 T nm": 18.0}}, "in_r²SCAN_at_100_T_nm": {"field along x": {"current along x": 1.6, "current along y": 4.4, "current along z": 6.0}, "field along y": {"current along x": 4.4, "current along y": 1.5, "current along z": 6.0}, "field along z": {"current along x": 1.3, "current along y": 1.3, "current along z": 0.2}}}, "Fermi_surface": {"r²SCAN": {"rho_lambda_1e-16_ohm_m2": {"along a": 160.0, "along c": 68.1, "mean": 111.0}, "mean_speed_1e5_m_s": 3.63, "ballistic_conductance_1e15_S_m2": {"(0001)": 0.0886, "(10-10)": 0.0513, "(11-20)": 0.0509, "(10-11)": 0.082}}, "PBEsol": {"rho_lambda_1e-16_ohm_m2": {"along a": 128.0, "along c": 52.4, "mean": 86.5}, "mean_speed_1e5_m_s": 3.62, "ballistic_conductance_1e15_S_m2": {"(0001)": 0.115, "(10-10)": 0.0648, "(11-20)": 0.0644, "(10-11)": 0.106}}, "LAK": {"rho_lambda_1e-16_ohm_m2": {"along a": 155.0, "along c": 66.4, "mean": 107.0}, "mean_speed_1e5_m_s": 3.8, "ballistic_conductance_1e15_S_m2": {"(0001)": 0.0912, "(10-10)": 0.0531, "(11-20)": 0.0529, "(10-11)": 0.0844}}, "HSE06": {"rho_lambda_1e-16_ohm_m2": {"along a": 177.0, "along c": 74.2, "mean": 121.0}, "mean_speed_1e5_m_s": 4.1, "ballistic_conductance_1e15_S_m2": {"(0001)": 0.0812, "(10-10)": 0.0467, "(11-20)": 0.0463, "(10-11)": 0.075}}, "r²SCAN with spin–orbit coupling": {"rho_lambda_1e-16_ohm_m2": {"along a": 156.0, "along c": 72.3, "mean": 112.0}, "mean_speed_1e5_m_s": 3.58, "ballistic_conductance_1e15_S_m2": {"(0001)": 0.0851, "(10-10)": 0.0529, "(11-20)": 0.0516, "(10-11)": 0.0791}}}, "at_0_K": {"Hall_coefficient_1e-10_m3_C": {"r²SCAN": {"equal_mean_free_paths": {"field along a": -63.0, "field along c": 120.0, "mean": -1.9}, "equal_relaxation_times": {"field along a": -64.8, "field along c": 191.0, "mean": 20.6}}, "PBEsol": {"equal_mean_free_paths": {"field along a": -36.4, "field along c": 76.7, "mean": 1.3}, "equal_relaxation_times": {"field along a": -28.6, "field along c": 169.0, "mean": 37.3}}, "LAK": {"equal_mean_free_paths": {"field along a": -59.2, "field along c": 115.0, "mean": -1.11}, "equal_relaxation_times": {"field along a": -60.6, "field along c": 191.0, "mean": 23.2}}, "HSE06": {"equal_mean_free_paths": {"field along a": -71.7, "field along c": 140.0, "mean": -1.02}, "equal_relaxation_times": {"field along a": -75.9, "field along c": 226.0, "mean": 24.8}}, "r²SCAN with spin–orbit coupling": {"equal_mean_free_paths": {"field along a": -71.3, "field along c": 69.3, "mean": -24.4}, "equal_relaxation_times": {"field along a": -28.0, "field along c": 106.0, "mean": 16.8}}}, "largest_change_of_a_component_with_finer_meshes_and_sheets_in_r²SCAN": {"equal_mean_free_paths": {"1e-10_m3_C": 0.087, "percent_of_the_largest_component": 0.1}, "equal_relaxation_times": {"1e-10_m3_C": 0.22, "percent_of_the_largest_component": 0.1}}}, "copper_calculated_likewise": {"Hall_coefficient_at_295_K_1e-10_m3_C": {"with_the_phonons'_scattering": {"r²SCAN": -0.399, "PBEsol": -0.389, "RPBE": -0.477}, "equal_mean_free_paths": {"r²SCAN": -0.357, "PBEsol": -0.358, "LAK": -0.35, "HSE06": -0.375}, "equal_relaxation_times": {"r²SCAN": -0.452, "PBEsol": -0.453, "LAK": -0.444, "HSE06": -0.472}}, "transverse_magnetoresistance_at_100_T_nm_percent": {"r²SCAN": 0.027, "PBEsol": 0.027, "LAK": 0.027, "HSE06": 0.028}}, "structure_in_r²SCAN": {"conventional_cell": {"lengths_A": [7.5363, 7.5363, 4.504], "angles_deg": [90.0, 90.0, 120.0]}, "primitive_vectors_A": [[7.5363, 0.0, 0.0], [-3.7681, 6.5266, 0.0], [0.0, 0.0, 4.504]], "fractional_sites": [["Y", 0.4234, 0.0, 0.0], ["Y", 0.0, 0.4234, 0.0], ["Y", 0.5766, 0.5766, 0.0], ["Ag", 0.7522, 0.0, 0.5], ["Ag", 0.0, 0.7522, 0.5], ["Ag", 0.2478, 0.2478, 0.5], ["Pb", 0.0, 0.0, 0.0], ["Pb", 0.3333, 0.6667, 0.5], ["Pb", 0.6667, 0.3333, 0.5]]}, "notes_on_the_results": {"doubts": ["In r²SCAN its bands' parts of the mean Hall coefficient for equal paths nearly cancel, so unequal scattering could change even its sign.", "In r²SCAN its ρλ differs 2.4-fold between directions, so a polycrystal's Hall coefficient can lie far from this mean."]}, "run_times": ["r²SCAN relaxation of the crystal, with a search for lower electronic states, in our DFT code (9 atoms): 305 s on 32 vCPUs (Intel Xeon).", "r²SCAN Fermi sheets at 295 K, with their orbits in a magnetic field, in our DFT code (9 atoms): 105 s on 16 vCPUs (AMD EPYC).", "r²SCAN Fermi sheets at 0 K, with their orbits in a magnetic field, in our DFT code, 2 runs (9 atoms): 19 to 44 s each on 16 vCPUs (AMD EPYC).", "PBEsol Fermi sheets at 295 K, with their orbits in a magnetic field, in our DFT code (9 atoms): 69 s on 16 vCPUs (AMD EPYC 9755).", "PBEsol Fermi sheets at 0 K, with their orbits in a magnetic field, in our DFT code (9 atoms): 14 s on 16 vCPUs (AMD EPYC).", "LAK Fermi sheets at 295 K, with their orbits in a magnetic field, in our DFT code (9 atoms): 121 s on 16 vCPUs (AMD EPYC 9755).", "LAK Fermi sheets at 0 K, with their orbits in a magnetic field, in our DFT code (9 atoms): 67 s on 16 vCPUs (Intel Xeon).", "HSE06 Fermi sheets at 295 K, with their orbits in a magnetic field, in our DFT code (9 atoms): 328 s on 16 vCPUs (Intel Xeon).", "HSE06 Fermi sheets at 0 K, with their orbits in a magnetic field, in our DFT code (9 atoms): 54 s on 16 vCPUs (AMD EPYC).", "r²SCAN with spin–orbit coupling Fermi sheets at 295 K, with their orbits in a magnetic field, in our DFT code (9 atoms): 243 s on 16 vCPUs (Intel Xeon).", "r²SCAN with spin–orbit coupling Fermi sheets at 0 K, with their orbits in a magnetic field, in our DFT code (9 atoms): 106 s on 16 vCPUs (Intel Xeon)."]}